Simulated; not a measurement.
{"formula": "BiP2O7", "space_group": "P2_1/c", "property": "plasma frequency and Fermi velocity", "method": {"name": "r²SCAN", "program": "The DFT code and BoltzTraP2 26.3.1", "known_error": "In our tests on 28 metals, its plasma frequencies missed the measured ones by 13% in the median and were mostly too high, most of all in the magnets Fe and FeSn, at 1.7 and 2.6 times the measured."}, "notes": ["BoltzTraP2 interpolated the bands from 5445 irreducible k-points. The sums over the Fermi surface are at 300 K, without spin–orbit coupling. The plasma frequency is Drude's, unscreened. All electrons are taken to have one mean free path λ, which isn't calculated. Correlations that make electrons heavier are left out."], "caution": "Some of these results are doubtful; see the notes after them.", "structure": {"cell": {"a": 7.185, "b": 8.602, "c": 10.017, "beta": 107.56}, "sites": [["Bi", "4e", 0.2192, 0.2346, 0.0065], ["P", "4e", 0.038, 0.5819, 0.2951], ["P", "4e", 0.4238, 0.0255, 0.7899], ["O", "4e", -0.008, 0.7243, 0.3695], ["O", "4e", 0.0101, 0.0707, 0.8631], ["O", "4e", 0.0746, 0.0774, 0.3609], ["O", "4e", 0.2651, 0.5978, 0.3083], ["O", "4e", 0.3843, 0.0625, 0.1674], ["O", "4e", 0.3778, 0.0671, 0.635], ["O", "4e", 0.4224, 0.1656, 0.8823]], "relaxed_in": "r²SCAN", "starting_structure": "a calculated one from the Materials Project"}, "values": {"plasma_frequency_eV": 0.9, "rms_fermi_velocity_1e5_m_per_s": 1.71, "resistivity_times_mean_free_path_1e-16_ohm_m2": 120, "lowest_plasma_frequency_eV": 0.3, "highest_plasma_frequency_eV": 1.11, "resistivity_times_mean_free_path_along_best_axis_1e-16_ohm_m2": 81.5, "resistivity_times_mean_free_path_along_worst_axis_1e-16_ohm_m2": 608}, "ground_state": {"method": "r²SCAN", "program": "dft", "energy_above_hull_meV_per_atom": 116, "magnetic_order": "none"}, "notes_on_the_results": {"notes": ["The plasma frequency is 1.11 eV along b, 1.06 at 20° from the normal to the ab plane and 0.30 at 20° from a, with a root mean square of 0.90. On their own k-mesh, these sums have 0.16 states per eV and atom at the Fermi level.", "The resistivity times λ is 81.5 × 10⁻¹⁶ Ω m² along b, 90.3 at 3° from [101] and 608 at 21° from a, with a harmonic mean of 120.", "In this method it has few carriers, whose number rests on a slight overlap of the bands, so these figures are only rough.", "The remaining notes are on the crystal's structure and ground state.", "Another structure of this formula, one from the Materials Project in space group P2_1, lies 7 meV per atom below the crystal.", "The ground state's bands, in r²SCAN, touch or overlap only slightly, and that functional can close a real gap."]}, "run_times": {"this_property": ["r²SCAN single point with band energies, 21 runs (40 atoms, 72 k-points): from 25 s (bands at 48 k-points) to 2.1 min (bands at 681 k-points) on 16 vCPUs (AMD EPYC), summing to 32 min.", "BoltzTraP2, band interpolation and Boltzmann transport, 5 runs (40 atoms, 4 bands): from 3 s (48 irreducible k-points) to 25 s (2,010 irreducible k-points) on 4 vCPUs (AMD EPYC), summing to 41 s.", "BoltzTraP2, band interpolation and Boltzmann transport (40 atoms, 4 bands, 5,445 irreducible k-points): 1.7 min on 32 vCPUs (AMD EPYC).", "Together these used 9.5 vCPU-hours."]}}